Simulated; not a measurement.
{"formula": "Y4AsPSe2", "space_group": "P2/m", "property": "optical response and colour of a metal", "method": {"name": "r²SCAN", "program": "dft", "known_error": "In our tests on 21 metals, its reflectance near 633 nm missed the measured one by 4 percentage points in the median, but by 19 to 28 in copper, TiN and AuAl₂, and in an earlier test by 38 in VN."}, "notes": ["The spectrum is that of independent particles, without local fields or spin–orbit coupling. The free electrons' damping isn't calculated, but taken as 0.1 eV. The transitions between bands are smeared by 0.1 eV, and their lifetimes, which would smooth peaks and dips, are left out.", "A reflectance is a flat surface's at normal incidence, and the colour is that of its mirror reflection in daylight. They and ε are means over polarisations. The film is free-standing and has that mean ε, and the sunlight is AM1.5G. The sphere is far smaller than the wavelength, and a value for a range is a mean over photon energy. The dip is the lowest clear local minimum from 390 to 750 nm, and its place is only rough.", "The lowest plasmon is taken as the first energy at which ε₁ rises through zero with an ε₂ under 2, or under 5 if that zero is sharp. The strongest peak of energy loss can lie far higher."], "structure": {"cell": {"a": 7.036, "b": 4.057, "c": 7.097, "beta": 109.27}, "sites": [["Y", "2m", 0.2612, 0, 0.7687], ["Y", "2n", 0.2495, 0.5, 0.2343], ["As", "1a", 0, 0, 0], ["P", "1e", 0.5, 0.5, 0], ["Se", "1f", 0, 0.5, 0.5], ["Se", "1g", 0.5, 0, 0.5]], "relaxed_in": "r²SCAN", "starting_structure": "a calculated one from the Alexandria database"}, "values": {"unscreened_plasma_energy_of_free_electrons_eV": 4.51, "least_unscreened_plasma_energy_over_polarisations_eV": 4.0, "polarisation_of_plasmon_and_onset": "in the direction in which the crystal conducts best", "lowest_plasmon_eV": 1.76, "interband_onset_eV": null, "width_of_clear_window_above_plasmon_eV": 0.4, "reflectance_percent": {"450 nm": 25, "550 nm": 18, "633 nm": 8, "650 nm": 7}, "permittivity_at_633_nm": {"ε1": 2.4, "ε2": 1.3}, "dip_in_reflectance": {"wavelength_nm": 660, "reflectance_percent": 7}, "interband_ε2": {"0.5 eV": 3.8, "0.75 eV": 2.7, "1 eV": 6.6, "1.25 eV": 3.2, "1.5 eV": 1.7, "2 eV": 1.0, "3 eV": 5.6, "5 eV": 8.0}, "colour_CIELAB": {"L*": 47, "a*": -10, "b*": -16, "C*": 19}, "sunlight_absorbed_by_an_opaque_piece_percent": 55, "daylight_through_a_10_nm_film_percent": 78, "width_of_hyperbolic_range_eV": 0.0, "absorption_of_a_small_sphere_in_water_um2_per_um3": {"400 to 700 nm": 8.6, "700 to 1350 nm": 26}, "mean_interband_ε2_from_800_to_2500_nm": 3.7}, "ground_state": {"method": "r²SCAN", "program": "dft", "energy_above_hull_meV_per_atom": 1, "magnetic_order": "none"}, "notes_on_the_results": {"notes": ["The free electrons' plasma energy is 4.51 eV (4.8 along b, 4.7 along a and 4.0 perpendicular to the ab plane). The plasmon is given for light polarised in the direction in which the crystal conducts best. With the transitions between bands, the lowest plasmon lies at 1.76 eV, where that polarisation's ε₁ rises through zero and ε₂, with the free electrons' part, is 0.96.", "Up to 8 eV, the mean ε₂ of the transitions between bands has local peaks of 7.2 at 1.0 eV and 8.6 at 5.6 eV. For light polarised in the direction in which the crystal conducts best, the ε₂ of the transitions between bands is already over 1 at 0.3 eV, the lowest energy that is looked at, so no onset is given. But it falls under 1 higher up. Counting only energies below 5 eV, it stays there longest from 1.32 eV, and that stretch ends at 2.16 eV. It stays under 1 from the plasmon up to 2.16 eV, which is a clear window of 0.40 eV.", "At 633 nm, depending on the polarisation, the reflectance runs from 6 to 11%, a contrast of 6 points by the unrounded values.", "Between 0.5 and 5 eV, a small sphere of it in water absorbs with its most prominent peak at 1.51 eV, where its cross-section for each volume is 88 μm² per μm³ and ε is −3.5 + 1.3i for the polarisation that absorbs most. The sphere's plasmon needs ε₁ near −3.5 and a small ε₂.", "From 6.43 eV to 7.24 eV, ε₁ is negative for one polarisation and positive for another. But to count as hyperbolic it has to be larger in size than ε₂ in both, and no such range is 0.05 eV wide. Within that stretch it comes nearest at 6.96 eV, where ε is −1.2 + 7.2i along b and 0.78 + 6.9i perpendicular to the ab plane."]}, "run_times": {"this_property": ["r²SCAN single point with independent-particle optics (8 atoms, 324 k-points, 74 empty bands, k·p interpolation between the k-points): 77 min on 4 vCPUs (AMD EPYC)."]}}